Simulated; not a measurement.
{"material": "amorphous Ta₈₄Ge₉Ti₇ oxide", "family": "optical oxide films and glasses", "design": {"base": "Ta", "second": "Ti", "second_percent": 7, "third": "Ge", "third_percent": 9, "fourth": null, "fourth_percent": 0}, "nominal_atomic_percent": {"Ge": 2.63, "O": 70.76, "Ta": 24.56, "Ti": 2.05}, "method": "One cell of this glass, which learned potentials quenched from the melt and DFT then relaxed. One cell's values scatter about the glass's. Springs kept the hot anions from pairing. So fast a quench leaves more disorder than a real glass has, and the composition may really crystallise or unmix. VASP then calculated the cells in r²SCAN+rVV10 at one k-point, without spin. A cell counts as relaxed if no force is over 0.15 eV/Å. A learned potential proposes how the ions follow a strain or a field, and directions in which it slides are pinned. That can leave one cell's modulus a fifth too high. The moduli are Voigt's averages, an upper bound. Neighbours are counted within 1.32 times the cation's usual distance to its three nearest anions, and their means are over the cations. The mean bond length averages each kind of bond's median. The formation energy is from the elements' crystals and molecules, whose runs had their own cutoff and k-meshes, with no correction. The electrons' responses are plain r²SCAN's. The spectrum is of independent electrons on a finer mesh, with the empty bands raised by HSE06's shift. Tauc's line is fitted where α is 30,000 to 200,000 per cm, and no gap is given where it ends well below the cells' lowest transitions. The index is at 633 nm, from ε∞ in a finite field, with that spectrum's dispersion.", "check_against_measurements": {"summary": "Against measurements on dense films and bulk glasses of oxides and oxynitrides, this method's mean error, and its root-mean-square error in a change, were: density 1% low and 5% (45 cases); Young's modulus 18% low and 21% (29 cases); index 1% high and 3% (34 cases); dielectric constant κ 3% low and 37% (76 cases); Tauc gap 13% low and 23% (31 cases, and 1 with no value). Over amorphous materials of all sorts, they were 1% high and 2% for 50 bond lengths, and 1% high and 13% for 53 coordination numbers. No formation energy or thermal conductivity was compared.", "properties": {"density": {"bar": "met", "least_change_taken_as_resolved": "12%"}, "Young's modulus": {"bar": "missed, with an error in a change of 21% (23% among films), against a bar of 11% and 64% for predicting no change", "least_change_taken_as_resolved": "26%"}, "refractive index": {"bar": "missed, with an error in a change of 4.1% among films, against a bar of 3.5% and 19% for predicting no change", "least_change_taken_as_resolved": "7%"}, "dielectric constant κ": {"bar": "missed, with an error in a change of 37% (45% among films), against a bar of 15% and 90% for predicting no change", "least_change_taken_as_resolved": "57%"}, "Tauc gap": {"bar": "missed, with an error in a change of 23%, against a bar of 9% and 39% for predicting no change", "least_change_taken_as_resolved": "26%"}, "mean bond length": {"bar": "missed, with an error in a change of 2.7% among films, against a bar of 2% and 22% for predicting no change", "least_change_taken_as_resolved": "4%"}, "mean coordination number": {"bar": "missed, with an error in a change of 13% (15% among films), against a bar of 10% and 69% for predicting no change", "least_change_taken_as_resolved": "17%"}}}, "atoms_in_the_cell": {"Ge": 3, "O": 70, "Ta": 24, "Ti": 2}, "density_g_per_cm3": 7.453, "youngs_modulus_gpa": 118.14, "mean_coordination": 5.828, "mean_bond_length_angstrom": 1.955, "formation_energy_ev_per_atom": -2.938, "bulk_modulus_gpa": 91.989, "shear_modulus_gpa": 45.935, "failures": [], "structure_from_the_learned_potential": {"cubic_cell_side_angstrom": 11.105, "positions_angstrom": {"Ge": [[9.822, 1.086, 10.171], [5.7, 10.693, 8.381], [8.988, 0.46, 2.771]], "O": [[6.415, 10.128, 6.891], [1.226, 4.659, 10.967], [7.228, 3.365, 9.627], [9.174, 11.063, 4.419], [9.926, 7.387, 8.376], [6.409, 3.737, 3.573], [10.468, 2.542, 10.791], [8.768, 3.847, 7.44], [1.256, 9.651, 3.262], [3.302, 8.096, 10.0], [7.066, 5.734, 8.402], [0.529, 7.748, 10.377], [7.249, 1.873, 6.211], [4.061, 10.189, 8.018], [2.617, 4.269, 8.826], [7.728, 6.484, 10.975], [8.922, 4.249, 4.288], [3.695, 3.054, 0.23], [8.464, 2.104, 2.595], [10.881, 2.552, 4.7], [2.488, 10.929, 5.342], [6.183, 6.774, 5.788], [10.587, 6.236, 3.988], [9.881, 4.978, 9.567], [6.301, 9.306, 3.942], [3.155, 6.227, 0.585], [10.52, 0.183, 1.875], [9.101, 1.349, 8.57], [2.638, 1.524, 8.565], [5.052, 3.684, 7.915], [2.002, 7.45, 4.632], [8.225, 8.762, 5.724], [1.496, 1.263, 3.36], [10.953, 3.828, 2.096], [7.231, 8.454, 1.165], [5.56, 10.597, 0.925], [1.982, 9.651, 0.789], [4.907, 5.346, 9.749], [0.246, 5.379, 6.918], [6.459, 9.797, 9.681], [11.092, 11.008, 9.992], [1.236, 7.289, 2.027], [1.557, 9.685, 8.782], [9.97, 6.068, 1.074], [7.585, 6.333, 3.117], [4.006, 9.446, 3.151], [3.828, 0.028, 10.29], [11.074, 0.307, 6.19], [1.819, 2.734, 6.356], [8.699, 6.121, 6.121], [3.43, 5.152, 6.497], [9.12, 9.186, 10.493], [9.766, 9.89, 7.777], [4.685, 7.249, 7.886], [4.322, 2.311, 5.899], [10.915, 8.736, 5.21], [5.827, 0.99, 3.862], [7.61, 10.699, 2.162], [8.354, 4.045, 0.715], [1.452, 4.759, 4.528], [5.916, 4.595, 0.964], [3.709, 0.604, 2.256], [8.399, 0.568, 11.023], [5.971, 1.953, 1.018], [1.979, 7.48, 7.236], [1.933, 1.072, 0.385], [4.244, 8.764, 5.766], [6.115, 1.238, 8.582], [6.317, 4.377, 5.917], [9.678, 8.356, 2.444]], "Ta": [[10.497, 4.4, 0.184], [7.685, 2.414, 8.066], [10.822, 4.225, 3.858], [9.671, 5.587, 7.754], [5.478, 5.546, 7.478], [1.849, 5.97, 5.962], [0.121, 7.872, 3.417], [6.302, 8.706, 5.661], [7.081, 3.201, 1.82], [8.45, 7.066, 1.608], [1.304, 0.074, 1.942], [3.276, 2.999, 7.565], [3.165, 4.685, 10.622], [7.396, 10.054, 0.196], [7.575, 5.403, 4.841], [3.263, 8.474, 8.207], [4.205, 1.19, 0.609], [10.504, 8.99, 9.28], [2.004, 7.822, 0.361], [1.164, 1.339, 5.284], [5.933, 2.441, 5.049], [9.719, 9.936, 5.872], [2.879, 9.267, 4.562], [6.739, 5.025, 10.428]], "Ti": [[2.074, 0.151, 9.693], [5.543, 10.589, 2.791]]}}, "structure_relaxed_by_dft": {"cubic_cell_side_angstrom": 10.877, "positions_angstrom": {"Ge": [[9.849, 1.006, 10.139], [5.481, 10.824, 8.355], [9.263, 0.346, 2.319]], "O": [[5.956, 9.534, 7.176], [1.403, 5.137, 10.829], [7.261, 3.249, 8.773], [9.847, 0.012, 4.003], [9.869, 7.101, 8.261], [6.099, 3.57, 3.811], [10.753, 2.474, 10.168], [9.582, 3.416, 7.441], [0.979, 9.312, 3.125], [2.706, 6.898, 9.294], [7.465, 5.704, 8.212], [0.426, 7.719, 10.468], [7.64, 2.606, 5.7], [3.783, 9.947, 8.533], [1.948, 4.086, 8.755], [8.083, 6.451, 10.662], [8.398, 4.434, 3.377], [3.602, 3.247, 0.065], [8.403, 1.872, 2.661], [10.145, 2.828, 4.364], [1.127, 10.479, 5.73], [6.18, 6.695, 5.866], [10.482, 6.04, 4.156], [9.496, 4.812, 9.524], [5.561, 9.074, 3.829], [3.605, 6.11, 0.573], [0.013, 0.232, 1.496], [8.777, 0.869, 8.762], [2.278, 1.424, 8.255], [4.231, 4.193, 8.206], [2.011, 7.227, 4.169], [7.794, 9.121, 5.375], [1.375, 1.11, 3.522], [0.24, 3.211, 1.749], [6.664, 8.146, 1.063], [5.515, 10.686, 1.164], [2.496, 9.046, 1.009], [5.544, 5.251, 9.757], [0.253, 5.391, 6.673], [6.517, 10.166, 9.619], [0.161, 10.653, 9.711], [1.111, 6.82, 1.951], [1.482, 9.146, 8.558], [9.822, 5.328, 1.516], [6.874, 6.502, 3.412], [3.186, 9.982, 3.592], [4.823, 1.189, 9.537], [9.629, 0.862, 6.264], [1.252, 2.591, 6.131], [8.511, 5.46, 5.884], [2.884, 4.814, 6.131], [8.849, 9.062, 10.336], [9.74, 9.464, 7.501], [4.67, 7.084, 7.779], [4.079, 2.269, 6.272], [10.652, 8.418, 5.036], [5.618, 0.902, 4.191], [7.933, 10.074, 2.273], [8.362, 3.412, 0.436], [1.391, 4.434, 3.918], [6.735, 5.008, 1.247], [3.583, 0.983, 2.194], [8.615, 0.609, 0.455], [5.833, 2.393, 1.253], [1.856, 7.573, 6.537], [2.482, 0.571, 0.109], [3.827, 8.869, 5.899], [6.282, 1.184, 7.19], [5.829, 4.323, 6.133], [9.211, 7.799, 2.29]], "Ta": [[10.651, 4.215, 0.128], [8.232, 2.163, 7.523], [10.487, 4.247, 3.183], [9.472, 5.385, 7.572], [5.631, 5.485, 7.703], [1.513, 5.729, 5.319], [10.829, 7.632, 3.177], [5.913, 8.569, 5.609], [7.276, 3.235, 2.113], [7.73, 6.726, 1.629], [1.856, 10.775, 2.062], [2.651, 3.132, 7.28], [3.339, 4.831, 9.988], [7.308, 9.847, 0.414], [7.085, 5.148, 4.713], [3.043, 8.164, 7.882], [4.343, 1.504, 0.437], [10.316, 8.702, 9.211], [2.103, 7.301, 0.438], [0.278, 1.394, 5.044], [5.778, 2.29, 5.466], [9.495, 9.809, 5.713], [2.086, 9.038, 4.936], [7.435, 4.731, 10.142]], "Ti": [[2.08, 0.004, 9.243], [4.939, 10.582, 2.997]]}}, "run_times": ["melt and quench on the learned potential PET-MAD-S 1.6 (with VASP's single points, to correct its pressure), 6 runs (96 to 103 atoms): 4,117 to 9,605 s each on 4 vCPUs (AMD EPYC, Intel Xeon).", "r²SCAN+rVV10 relaxation in VASP, 6 runs (96 to 103 atoms): 1,075 to 14,752 s each on 16 vCPUs (AMD EPYC).", "r²SCAN response to a field in VASP, 4 runs (96 to 99 atoms): 1,300 to 3,611 s each on 16 vCPUs (AMD EPYC, Intel Xeon).", "r²SCAN response to a field in VASP (again, by damped steps, as the Born charges had missed their sum rule), 2 runs (96 to 99 atoms): 3,977 to 4,367 s each on 16 vCPUs (AMD EPYC).", "r²SCAN+rVV10 force constants in VASP, 4 runs (96 to 99 atoms): 875 to 2,023 s each on 16 vCPUs (AMD EPYC, Intel Xeon).", "r²SCAN+rVV10 elastic constants in VASP, 6 runs (96 to 103 atoms): 2,330 to 3,095 s each on 16 vCPUs (AMD EPYC).", "HSE06 levels in VASP, 4 runs (96 to 99 atoms): 185 to 417 s each on 16 vCPUs (AMD EPYC, Intel Xeon).", "r²SCAN optical spectrum in VASP, 4 runs (96 to 99 atoms): 842 to 2,640 s each on 16 vCPUs (AMD EPYC)."]}